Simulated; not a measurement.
{"formula": "BaIn2Se4", "space_group": "Fddd", "property": "point defect", "of": {"defect": "interstitial H"}, "method": {"name": "DD-RSH-CAM supercell at one k-point, with the atoms held where r²SCAN+rVV10 left them after a search in PBEsol, and corrected for its size", "program": "VASP 6.6.1, with our DFT code for the band gap and the permittivities, and pydefect 0.10.1 for the correction", "known_error": "Hydrogen's levels were 0.13 eV from measured ones on average in eight semiconductors."}, "notes": ["Charges from +1 to −1 were calculated, in a supercell of 56 atoms whose images lie 13.2 Å apart. There, at one mean-value k-point, away from Γ, VASP relaxed eleven defect structures with PBEsol, and then, with r²SCAN+rVV10, the best at each charge that the defect held. A relaxation stops, often at its first step in the second functional, once it is predicted to gain under 4 meV more in the first or 8 meV in the second, and that gain is counted. One that runs out of steps may have up to 50 meV left. The size correction (after Kumagai and Oba) uses a static permittivity of 8.0 to 10.6 by axis.", "VASP then ran DD-RSH-CAM on four of the defect's structures and on the perfect cell, with the atoms held. Those are the states that were stable in r²SCAN or might become so, and the hybrid hasn't tested any other charge. The valence-band top is the perfect cell's highest level, moved by r²SCAN's step from its k-point to the true top, and the gap of 3.2 eV is DD-RSH-CAM's by our DFT code. DD-RSH-CAM's share of exact exchange falls from 100% at short range to 17% at long range, which is the inverse of the crystal's electronic permittivity, and is half way between at 0.4 Å.", "Only its likeliest places were calculated, so a lower one may have been missed. Only the nearest neighbours are listed, so longer bonds may be left out.", "The remaining notes are on the crystal's structure and ground state.", "The gap in r²SCAN+rVV10 is typically 20 to 30% too narrow, by our tests."], "values": {"host_band_gap_eV": 3.21, "stable_charges": [1, -1], "transition_levels": [{"charges": "+1/-1", "above_valence_band_eV": 2.17, "below_conduction_band_eV": 1.04}]}, "structure": {"origin_choice": 2, "cell": {"a": 13.639, "b": 22.529, "c": 22.768}, "sites": [["Ba", "8a", 0.125, 0.125, 0.125], ["Ba", "8b", 0.125, 0.125, 0.625], ["Ba", "16g", 0.125, 0.125, 0.3726], ["In", "32h", 0.0868, 0.3043, 0.2498], ["In", "32h", 0.1245, 0.2613, 0.7507], ["Se", "32h", 0.001, 0.25, 0.3372], ["Se", "32h", 0.0014, 0.2504, 0.6633], ["Se", "32h", 0.0043, 0.0927, 0.2488], ["Se", "32h", 0.0166, 0.0853, 0.7512]], "relaxed_in": "r²SCAN+rVV10", "starting_structure": "a calculated one from the Materials Project"}, "ground_state": {"method": "r²SCAN+rVV10", "program": "our DFT code", "energy_above_hull_meV_per_atom": 0, "magnetic_order": "none"}, "notes_on_the_results": {"notes": ["As the Fermi level rises through the gap, the defect's charge goes from +1 to −1. (+1/−1) lies 2.17 eV above the valence-band top and 1.04 eV below the conduction-band bottom. It takes more than one electron at once (negative U), and there the charge 0 lies 0.42 eV higher.", "Counting from the valence-band top, the study from r²SCAN+rVV10's energies, in HSE06's gap of 2.7 eV, has (+1/−1) at 1.66 eV. That puts (+1/−1) 1.01 eV below HSE06's conduction-band bottom.", "At a charge of +1, it has 1 Se at 1.50 Å, and one In atom has moved 1.0 Å away from it. At a charge of −1, it has 1 In at 1.81 Å, and one In atom has moved 0.9 Å towards it."]}, "run_times": {"this_property": ["Our DFT code, r²SCAN DFPT permittivity and Born charges with their ground state (56 atoms, 2×2×2 k-mesh, further k-points of its own for the field's response): 6.3 min on 16 vCPUs (AMD EPYC).", "Our DFT code, RPA@r²SCAN dielectric matrix at one q-point with its ground state (56 atoms, 1 k-point, 7,296 empty bands, 100 eV screening cutoff): 57 min on 16 vCPUs (AMD EPYC).", "Our DFT code, DD-RSH-CAM single point (56 atoms, 3 k-points): 8.5 min on 32 vCPUs (AMD EPYC).", "Our DFT code, r²SCAN single point, 2 runs (56 atoms): 13 s (9 k-points) and 30 s (3×3×3 k-mesh) on 16 vCPUs (AMD EPYC).", "Our DFT code, r²SCAN single point with band energies, 3 runs (56 atoms): from 22 s (9 k-points, bands at 4 k-points) to 35 s (3×3×3 k-mesh, bands at 4 k-points) on 16 vCPUs (AMD EPYC), summing to 90 s.", "Our DFT code, HSE06 single point (56 atoms, 3 k-points): 6.6 min on 32 vCPUs (AMD EPYC).", "Our DFT code, r²SCAN DFPT Γ-point phonons, permittivity and Born charges with their ground state (56 atoms, 2×2×2 k-mesh, further k-points of its own for the field's response): 9.4 min on 16 vCPUs (AMD EPYC).", "pydefect, finite-size charge corrections, 21 runs: 2 to 3 s each on 4 vCPUs (AMD EPYC), summing to 46 s.", "Its runs, timed or not, include those on the perfect crystal, and the semilocal search for the defect's structures."]}}